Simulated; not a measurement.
{"series": "Capture at the levels of F_N–Ge_Ga in wurtzite GaN", "what_changes": "the charge", "about": "These values are gathered from the members' own records, and the series may have further members that aren't given here. A pair of members is compared in the methods that have both. The methods disagree on it if two put it in opposite orders, each by more than any stated margin, and it's otherwise too close to tell if one is within that margin. Signs are counted likewise. A percentage is null where the mean size is within the margin. Agreement between methods doesn't show that they're right.", "quantities": [{"quantity": "the level above the valence band, in eV", "methods_and_checks": ["DFT, in supercells of 120 to 224 sites, with the screened hybrid HSE06, r²SCAN with 1/ε∞ of exact exchange (DD-r²SCAN), the middle-range hybrid HISS and plain r²SCAN. Each has its own band edges and its own curves, along the line between the two charges' minima. A small v is a vacancy. HSE06's levels passed their lab check, missing 55 measured ones, mostly in Si, Ge and GaN, by 0.13 eV on average (10% of the gap), while HISS's and r²SCAN's failed it. HSE06's differences within a host missed by 0.14 eV, nearly their own mean size, its only three in oxides were about 0.4 eV too shallow, and no gate oxide or silicon nitride was checked."], "members": [{"member": "(+3/+2)", "note": "+2 is never the stable charge. Its own record has further notes.", "HSE06": 1.53, "DD-r²SCAN": 1.65, "HISS": 1.94, "r²SCAN": 0.87}, {"member": "(+2/+1)", "note": "+2 is never the stable charge. Its own record has further notes.", "HSE06": 1.42, "DD-r²SCAN": 1.69, "HISS": 1.87, "r²SCAN": 0.88}], "agreement": {"margin": 0.03, "all methods": {"on_each_member's_sign": {"disagree": 0}, "on_each_pair's_order": {"agree": 0}}, "DD-r²SCAN against HSE06": {"on_each_member's_sign": {"disagree": 0}, "on_each_pair's_order": {"agree": 0}, "mean_difference": 0.195, "mean_absolute_difference_as_percent_of_the_mean_size": 13.2, "mean_absolute_difference_in_changes_between_members_as_percent_of_their_mean_size": 136.4}, "HISS against HSE06": {"on_each_member's_sign": {"disagree": 0}, "on_each_pair's_order": {"disagree": 0}, "mean_difference": 0.43, "mean_absolute_difference_as_percent_of_the_mean_size": 29.2, "mean_absolute_difference_in_changes_between_members_as_percent_of_their_mean_size": 36.4}, "r²SCAN against HSE06": {"on_each_member's_sign": {"disagree": 0}, "on_each_pair's_order": {"agree": 0, "disagree": 0}, "mean_difference": -0.6, "mean_absolute_difference_as_percent_of_the_mean_size": 40.7, "mean_absolute_difference_in_changes_between_members_as_percent_of_their_mean_size": 109.1}}}, {"quantity": "the mean of the two charges' relaxation energies, in eV", "methods_and_checks": ["DFT, in supercells of 120 to 224 sites, with the screened hybrid HSE06, r²SCAN with 1/ε∞ of exact exchange (DD-r²SCAN), the middle-range hybrid HISS and plain r²SCAN. Each has its own band edges and its own curves, along the line between the two charges' minima. A small v is a vacancy. These missed their lab check: 20 in HSE06, mostly in GaN, were too large by 0.17 eV on average (53% of their mean), as an offset and not a factor, though changes within a host were good to 28%."], "members": [{"member": "(+3/+2)", "note": "+2 is never the stable charge. Its own record has further notes. HSE06's, DD-r²SCAN's, HISS's and r²SCAN's rest on an extended curve.", "HSE06": 1.55, "DD-r²SCAN": 1.69, "HISS": 1.82, "r²SCAN": 1.42}, {"member": "(+2/+1)", "note": "+2 is never the stable charge. Its own record has further notes.", "DD-r²SCAN": 1.02, "HISS": 1.1, "r²SCAN": 0.92}]}, {"quantity": "the classical barrier to capturing an electron, in eV, where the level is in the gap and the curves give one under 2.5", "methods_and_checks": ["DFT, in supercells of 120 to 224 sites, with the screened hybrid HSE06, r²SCAN with 1/ε∞ of exact exchange (DD-r²SCAN), the middle-range hybrid HISS and plain r²SCAN. Each has its own band edges and its own curves, along the line between the two charges' minima. A small v is a vacancy. These missed their lab check: half of 16 in HSE06 were 0.12 to 2.3 eV where the measured activation energy is under 0.09, so a high one doesn't show that the real capture is slow."], "members": [{"member": "(+3/+2)", "note": "+2 is never the stable charge. Its own record has further notes. HSE06's, DD-r²SCAN's, HISS's and r²SCAN's rest on an extended curve.", "HSE06": 0.0, "DD-r²SCAN": 0.0, "HISS": 0.0, "r²SCAN": 0.0}, {"member": "(+2/+1)", "note": "+2 is never the stable charge. Its own record has further notes. HSE06's, DD-r²SCAN's and HISS's rest on an extended curve."}]}, {"quantity": "the classical barrier to capturing a hole, in eV, where the level is in the gap and the curves give one under 2.5", "methods_and_checks": ["DFT, in supercells of 120 to 224 sites, with the screened hybrid HSE06, r²SCAN with 1/ε∞ of exact exchange (DD-r²SCAN), the middle-range hybrid HISS and plain r²SCAN. Each has its own band edges and its own curves, along the line between the two charges' minima. A small v is a vacancy. These missed their lab check: half of 16 in HSE06 were 0.12 to 2.3 eV where the measured activation energy is under 0.09, so a high one doesn't show that the real capture is slow."], "members": [{"member": "(+3/+2)", "note": "+2 is never the stable charge. Its own record has further notes.", "HSE06": 0.0, "DD-r²SCAN": 0.01, "HISS": 0.04, "r²SCAN": 0.05}, {"member": "(+2/+1)", "note": "+2 is never the stable charge. Its own record has further notes.", "HSE06": 0.06, "r²SCAN": 0.0}]}]}